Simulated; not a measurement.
{"formula": "CoGa2F9", "space_group": "C2/m", "property": "surface energy and band edges", "of": {"face": "(1 0 0)", "termination": "half a plane of F, with Ga at 0.76 Å beneath it as cut"}, "method": {"name": "r²SCAN+U (U = 2.3 eV on Co) on a slab, with HSE06 for the band edges that are marked so", "program": "dft", "known_error": "Magnets with a gap are untested, and on ten faces of other crystals ionisation energies were on average 0.8 eV too low in r²SCAN and 0.4 eV off in HSE06, and up to 1.7 and 1.1 too low. No slab in those tests had a U."}, "notes": ["The slab was started in the crystal's magnetic order, and no other was tried at the face.", "The moments are sizes, for each element's outermost atoms, however deep those lie. Each is within a sphere whose radius is about 0.4 of its atom's shortest bond, so a change in that bond at the face changes the value by that alone.", "The cut leaves half of one plane on each side, and a face that ends in a whole plane can have very different values.", "The cut breaks 11.4 Ga–F (1.88 to 1.92 Å) bonds per nm², for the two new faces together.", "The slab is bare and stoichiometric. A learned potential (PET-OMat) chose its cut and starting positions, from which r²SCAN+U relaxed it, with its middle held. A reconstruction may have been missed.", "The remaining notes are on the crystal's structure and ground state.", "In our tests on five chlorides and bromides, the gap in r²SCAN with a U was up to 1.5 eV too narrow. We have tested no fluoride, whose gap may be several eV too narrow.", "r²SCAN+U can choose the wrong magnetic order, or give one to a crystal that really has none.", "With a U, an order of the d orbitals can distort a crystal far more than it really does."], "caution": "Some of these results are doubtful; see the notes after them.", "values": {"surface_energy_J_per_m2": 0.5, "ionisation_energy_eV": 10.49, "electron_affinity_eV": 8.03, "ionisation_energy_hse06_eV": 11.69, "electron_affinity_hse06_eV": 7.56, "gap_at_face_eV": 2.47, "tensile_surface_stress_averaged_over_directions_N_per_m": 0.8, "outer_atoms_move_out_from_slab_middle_A": {"F": 0.5}, "moment_within_spheres_of_topmost_atoms_μB": {"Co": 3.0}, "their_moment_within_spheres_in_the_crystal_μB": {"Co": 3.16}}, "structure": {"cell": {"a": 9.239, "b": 5.349, "c": 6.539, "beta": 90.27}, "sites": [["Co", "2a", 0, 0, 0], ["Ga", "4i", 0.3324, 0, 0.3348], ["F", "2d", 0, 0.5, 0.5], ["F", "4f", 0.25, 0.25, 0.5], ["F", "4i", 0.1554, 0, 0.1797], ["F", "8j", 0.0939, 0.2539, 0.8373]], "relaxed_in": "r²SCAN+U (U = 2.3 eV on Co)", "starting_structure": "a calculated one, made by putting other elements into a structure from the Materials Project or the Crystallography Open Database and relaxing it with the learned potential PET-OMat", "slab": {"atoms": 72, "thickness_A": 27.7, "surface_cell": {"a": 5.35, "b": 6.54, "gamma": 90.0}}}, "ground_state": {"method": "r²SCAN+U", "program": "dft", "energy_above_hull_meV_per_atom": 37, "magnetic_order": "antiferromagnetic"}, "notes_on_the_results": {"notes": ["Relaxing moves F atoms by up to 1.4 Å, so the values are of a face that has rearranged, and may no longer end as it was cut.", "The surface energy isn't converged with thickness, or else the two slabs' spins or orbitals are in different states: a thinner slab gives 0.56 J/m².", "Relaxed in a learned potential, the crystal itself gains a little by distorting, which may have lowered this surface energy by up to 0.04 J/m².", "In HSE06 the crystal and the slab may have their open shells in different states, so its band edges are less sure.", "The surface stress isn't converged with thickness: a thinner slab gives -0.3 N/m.", "In the slab's middle, the orbitals that have a U started from the crystal's own filling. Near its faces they went on from a thinner slab's, which had started from that too. The free atoms were slightly shaken. Some or all of the outer Co ions ended in another filling than the crystal's. The outer ions' other fillings weren't searched, and one may lie lower.", "The remaining notes are on the crystal's structure and ground state.", "The crystal's relaxation began in space group P-3m1 with 12 atoms in the primitive cell, and didn't keep that symmetry."]}, "run_times": {"this_property": ["The learned potential PET-OMat, first guess at the structure, which DFT may not use (24 atoms): 8 s on 4 vCPUs (AMD EPYC).", "The learned potential PET-OMat, screening and relaxations of candidate slabs, 3 runs (at most 96 atoms): from 1.7 min (1 face) to 7.7 min (12 faces) on 16 vCPUs (Intel Xeon), summing to 11 min.", "r²SCAN+U relaxation in a fixed cell, 9 runs (spin-polarised): from 33 s (24 atoms, 48 k-points, 6 steps) to 8.9 min (120 atoms, 6 k-points, cell with vacuum, 7 steps) on 16 vCPUs, summing to 30 min.", "r²SCAN+U single point, 13 runs (spin-polarised): from 19 s (24 atoms, 48 k-points) to 9.8 min (120 atoms, 8 k-points, cell with vacuum) on 16 vCPUs, summing to 25 min.", "r²SCAN+U single point with band energies, 4 runs (spin-polarised): from 8 s (24 atoms, 24 k-points, bands at 1 k-point) to 7.5 min (72 atoms, 12 k-points, bands at 22 k-points, cell with vacuum) on 16 vCPUs (Intel Xeon), summing to 20 min.", "HSE06 single point with band energies (24 atoms, 24 k-points, bands at 3 k-points, spin-polarised): 78 s on 16 vCPUs (Intel Xeon).", "HSE06 single point (48 atoms, 6 k-points, spin-polarised, cell with vacuum): 32 min on 16 vCPUs (AMD EPYC).", "HSE06 single point (72 atoms, 4 k-points, spin-polarised, cell with vacuum): 90 min on 32 vCPUs (Intel Xeon).", "HSE06 single point, with its SCF unconverged, 2 runs (48 atoms, 6 k-points, spin-polarised, cell with vacuum): 3.4 to 14 min each on 16 vCPUs.", "Together these used 85 vCPU-hours.", "These runs were for 3 cuts of its faces together."]}}